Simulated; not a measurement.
{"material": "amorphous B₄₉H₂₈C₂₃ at 1.775 g/cm³", "family": "covalent amorphous films", "design": {"base": "B", "second": "C", "second_percent": 23, "third": "H", "third_percent": 28, "fourth": null, "fourth_percent": 0, "packing": 77}, "nominal_atomic_percent": {"B": 49.0, "C": 23.0, "H": 28.0}, "method": "One cell of this glass, which learned potentials quenched from the melt and DFT then relaxed. One cell's values scatter about the glass's. Springs hindered gas molecules from forming while it was hot, and where there is Si they also hinder any O from bonding to C or H. The density is an input. So fast a quench leaves far more dangling bonds than a real film has, and the composition may really crystallise or unmix. VASP then calculated the cells in r²SCAN+rVV10 at one k-point, without spin. A cell counts as relaxed if no force is over 0.15 eV/Å. A learned potential proposes how the ions follow a strain or a field, and directions in which it slides are pinned. That can leave one cell's modulus a fifth too high. The moduli are Voigt's averages, an upper bound. Neighbours are counted within 0.4 Å of the sum of their covalent radii but not across four-membered rings, and their means are over the atoms other than hydrogen. The mean bond length averages each kind of bond's median, and leaves out bonds to hydrogen. The formation energy is from the elements' crystals and molecules, whose runs had their own cutoff and k-meshes, with no correction. The electrons' responses are plain r²SCAN's. The spectrum is of independent electrons on a finer mesh, with the empty bands raised by HSE06's shift. The index is at 633 nm, from ε∞ in a finite field, with that spectrum's dispersion. A defect's absorption can pull a cell's index below √ε∞.", "check_against_measurements": {"summary": "Against measurements on deposited films, at their measured densities, this method's mean error, and its root-mean-square error in a change, were: Young's modulus 15% high and 31% (9 cases, and 4 with no value); index 31% high and 76% (10 cases, and 7 with no value); dielectric constant κ 4% low and 23% (13 cases, and 1 with no value). Over amorphous materials of all sorts, they were 1% high and 2% for 50 bond lengths, and 1% high and 13% for 53 coordination numbers. The index did no better than predicting no change. No formation energy or thermal conductivity was compared.", "properties": {"Young's modulus": {"bar": "missed, with an error in a change of 31%, against a bar of 22% and 143% for predicting no change", "least_change_taken_as_resolved": "37%"}, "dielectric constant κ": {"bar": "missed, with an error in a change of 23%, against a bar of 15% and 40% for predicting no change", "least_change_taken_as_resolved": "27%"}, "mean bond length": {"bar": "missed, with an error in a change of 2.7% among films, against a bar of 2% and 22% for predicting no change", "least_change_taken_as_resolved": "4%"}, "mean coordination number": {"bar": "missed, with an error in a change of 13% (15% among films), against a bar of 10% and 69% for predicting no change", "least_change_taken_as_resolved": "17%"}}, "failed": {"refractive index": "an error in a change of 76%, against a bar of 3.5% and 18% for predicting no change"}}, "atoms_in_the_cell": {"B": 61, "C": 29, "H": 35}, "density_g_per_cm3": 1.775, "mean_coordination": 4.8, "mean_bond_length_angstrom": 1.713, "formation_energy_ev_per_atom": 0.168, "pressure_gpa": -1.145, "failures": ["It gave no elastic constants. The learned potential, which proposes the ions' moves, kept sliding into other minima."], "structure_from_the_learned_potential": {"cubic_cell_side_angstrom": 9.919, "positions_angstrom": {"B": [[9.006, 3.52, 5.991], [6.967, 2.927, 7.891], [6.74, 3.612, 3.512], [4.244, 1.872, 6.736], [5.025, 0.206, 7.351], [4.914, 8.997, 8.951], [0.752, 3.694, 3.764], [7.664, 0.424, 9.292], [7.423, 3.296, 9.645], [2.284, 0.506, 2.524], [3.321, 9.471, 5.119], [6.805, 5.159, 6.224], [5.14, 3.561, 4.232], [4.582, 1.872, 3.862], [6.415, 6.92, 3.453], [5.01, 6.824, 8.151], [1.944, 2.832, 4.832], [7.435, 7.33, 6.09], [4.101, 5.238, 8.436], [1.509, 9.165, 5.202], [2.48, 0.601, 8.199], [4.11, 5.456, 5.824], [2.687, 4.474, 4.628], [6.923, 6.706, 1.739], [6.015, 1.164, 5.017], [7.441, 6.128, 4.807], [4.066, 8.609, 3.948], [5.835, 2.475, 2.638], [5.55, 7.989, 2.039], [6.293, 2.419, 0.945], [4.979, 7.977, 5.275], [6.553, 2.979, 5.247], [7.072, 1.135, 7.829], [4.162, 5.933, 3.275], [4.708, 5.64, 0.825], [5.382, 5.594, 7.033], [2.833, 1.611, 3.811], [3.237, 9.6, 9.494], [8.401, 3.044, 3.844], [7.301, 5.298, 3.198], [5.706, 3.297, 9.382], [3.319, 0.321, 6.618], [7.248, 8.38, 2.628], [3.875, 0.336, 3.447], [5.46, 1.909, 8.115], [7.442, 7.968, 4.427], [7.095, 1.774, 3.851], [3.514, 1.252, 9.871], [3.551, 9.054, 7.843], [1.151, 1.864, 3.51], [5.106, 1.698, 9.846], [1.526, 9.595, 9.229], [8.286, 2.05, 8.691], [5.941, 0.439, 8.966], [6.498, 0.619, 0.732], [2.468, 9.231, 3.693], [2.247, 0.412, 0.827], [5.727, 0.721, 3.155], [6.227, 9.868, 6.154], [7.896, 1.756, 0.476], [8.384, 7.452, 1.732]], "C": [[6.469, 8.444, 5.647], [3.377, 6.619, 8.529], [8.66, 5.438, 4.06], [9.286, 4.101, 4.493], [0.228, 2.692, 6.788], [1.791, 5.69, 4.2], [5.6, 6.977, 0.775], [3.519, 7.508, 7.465], [4.631, 4.448, 9.701], [9.779, 2.132, 8.147], [1.346, 4.908, 2.934], [9.892, 1.028, 4.128], [9.863, 7.677, 1.549], [0.722, 5.269, 8.479], [8.623, 1.549, 3.589], [4.347, 6.98, 6.339], [5.737, 7.655, 9.282], [7.427, 3.689, 6.485], [4.2, 4.814, 4.363], [8.571, 7.276, 7.159], [6.25, 9.527, 2.066], [3.999, 4.626, 7.046], [2.477, 4.598, 1.942], [5.029, 2.338, 5.375], [0.228, 0.053, 5.048], [2.64, 1.733, 7.085], [4.844, 7.356, 3.497], [1.54, 2.431, 6.321], [3.507, 5.708, 1.879]], "H": [[8.296, 6.649, 8.009], [6.784, 7.858, 9.065], [2.998, 3.661, 2.189], [0.73, 2.669, 2.639], [1.474, 8.185, 5.874], [8.68, 1.346, 2.518], [4.033, 3.558, 7.02], [1.045, 5.313, 7.442], [0.031, 8.658, 1.087], [0.425, 7.769, 2.528], [0.566, 5.434, 2.39], [8.36, 9.382, 9.252], [8.809, 8.259, 7.566], [0.955, 5.946, 4.839], [9.63, 4.875, 8.552], [0.509, 2.595, 8.897], [3.0, 7.017, 9.463], [9.475, 6.838, 6.739], [1.409, 4.616, 9.009], [1.999, 4.421, 0.976], [0.205, 1.098, 8.126], [8.584, 8.328, 4.335], [2.495, 1.837, 0.434], [9.383, 6.182, 3.764], [1.033, 0.487, 0.267], [0.772, 8.706, 9.056], [0.751, 6.268, 8.905], [8.006, 4.299, 0.008], [2.34, 6.615, 3.99], [0.491, 6.965, 0.943], [8.91, 1.765, 1.087], [3.78, 3.86, 0.129], [3.023, 6.668, 1.645], [9.292, 9.608, 5.608], [7.462, 0.539, 6.781]]}}, "structure_relaxed_by_dft": {"cubic_cell_side_angstrom": 9.919, "positions_angstrom": {"B": [[9.007, 3.545, 6.067], [6.99, 2.941, 7.993], [6.767, 3.619, 3.633], [4.252, 1.766, 6.812], [5.026, 0.16, 7.35], [5.078, 8.988, 8.792], [0.773, 3.805, 3.884], [7.712, 0.388, 9.297], [7.477, 3.243, 9.769], [2.407, 0.564, 2.491], [3.352, 9.446, 5.064], [6.812, 5.201, 6.31], [5.15, 3.58, 4.34], [4.644, 1.829, 3.97], [6.387, 6.795, 3.468], [4.988, 6.754, 8.181], [1.924, 2.825, 4.755], [7.44, 7.354, 6.124], [4.131, 5.174, 8.439], [1.505, 9.111, 5.05], [2.359, 0.518, 8.024], [4.05, 5.443, 5.833], [2.654, 4.494, 4.585], [6.93, 6.649, 1.747], [6.185, 1.296, 5.182], [7.492, 6.168, 4.844], [3.946, 8.35, 3.912], [5.912, 2.432, 2.758], [5.415, 8.008, 1.982], [6.351, 2.334, 1.045], [4.949, 7.949, 5.277], [6.558, 3.076, 5.377], [7.101, 1.165, 7.875], [4.145, 5.88, 3.242], [4.69, 5.616, 0.832], [5.353, 5.594, 7.021], [2.826, 1.732, 3.785], [3.028, 9.731, 9.413], [8.474, 3.138, 3.931], [7.356, 5.278, 3.241], [5.735, 3.256, 9.472], [3.388, 0.256, 6.558], [7.23, 8.322, 2.732], [3.849, 0.441, 3.426], [5.468, 1.92, 8.201], [7.268, 7.868, 4.45], [7.218, 1.914, 4.03], [3.521, 1.305, 0.285], [3.616, 9.032, 7.892], [1.165, 1.848, 3.334], [5.153, 1.598, 0.021], [1.367, 9.656, 9.338], [8.34, 2.027, 8.756], [6.0, 0.419, 8.977], [6.537, 0.541, 0.736], [2.6, 9.17, 3.559], [2.175, 0.299, 0.838], [5.472, 0.653, 2.908], [6.223, 9.871, 6.179], [7.959, 1.664, 0.534], [8.39, 7.222, 1.643]], "C": [[6.47, 8.449, 5.665], [3.372, 6.573, 8.536], [8.697, 5.498, 4.077], [9.336, 4.186, 4.61], [0.237, 2.684, 6.807], [1.776, 5.726, 4.157], [5.572, 6.986, 0.802], [3.5, 7.476, 7.484], [4.669, 4.424, 9.737], [9.845, 2.181, 8.208], [1.303, 4.912, 2.901], [0.004, 0.992, 3.981], [9.837, 7.651, 1.5], [0.679, 5.331, 8.503], [8.679, 1.658, 3.613], [4.32, 6.956, 6.338], [5.745, 7.607, 9.249], [7.453, 3.741, 6.586], [4.159, 4.785, 4.364], [8.631, 7.377, 7.137], [6.199, 9.45, 2.07], [3.927, 4.599, 7.046], [2.44, 4.564, 1.927], [5.058, 2.315, 5.474], [0.189, 9.846, 4.821], [2.573, 1.676, 7.082], [4.875, 7.247, 3.441], [1.531, 2.421, 6.291], [3.488, 5.662, 1.859]], "H": [[8.399, 6.829, 8.057], [6.811, 7.731, 9.045], [2.946, 3.626, 2.217], [0.845, 2.496, 2.36], [1.511, 8.154, 5.775], [8.685, 1.787, 2.515], [3.965, 3.534, 6.967], [0.978, 5.267, 7.457], [9.813, 8.706, 1.207], [0.436, 7.648, 2.468], [0.505, 5.412, 2.35], [8.379, 9.328, 9.231], [8.858, 8.406, 7.434], [0.955, 6.012, 4.809], [9.582, 4.957, 8.635], [0.562, 2.69, 8.946], [2.986, 6.952, 9.477], [9.532, 6.927, 6.716], [1.372, 4.727, 9.086], [1.988, 4.347, 0.955], [0.35, 1.133, 8.219], [8.237, 8.515, 3.523], [2.745, 2.22, 0.423], [9.424, 6.242, 3.785], [0.927, 0.55, 0.391], [0.524, 8.882, 9.053], [0.733, 6.371, 8.818], [8.058, 4.237, 0.174], [2.319, 6.652, 3.926], [0.517, 7.086, 0.783], [8.98, 1.568, 1.141], [3.795, 3.836, 0.128], [3.016, 6.645, 1.663], [9.226, 9.457, 5.339], [7.474, 0.59, 6.81]]}}, "run_times": ["melt and quenches on learned NEPs in LAMMPS, and an anneal on PET-MAD-S 1.6, 6 runs (122 to 125 atoms): 5,010 to 6,117 s each on 4 vCPUs (AMD EPYC, Intel Xeon).", "r²SCAN+rVV10 relaxation in VASP, 6 runs (122 to 125 atoms): 322 to 1,045 s each on 16 vCPUs (AMD EPYC, Intel Xeon).", "r²SCAN response to a field in VASP, 3 runs (122 to 125 atoms): 443 to 796 s each on 16 vCPUs (AMD EPYC).", "r²SCAN+rVV10 force constants in VASP, with no result, 2 runs: 301 to 605 s each on 16 vCPUs (AMD EPYC, Intel Xeon).", "r²SCAN+rVV10 elastic constants in VASP, with no result, 2 runs: 299 to 592 s each on 16 vCPUs (AMD EPYC).", "HSE06 levels in VASP, 4 runs (122 to 125 atoms): 62 to 99 s each on 16 vCPUs (AMD EPYC, Intel Xeon).", "r²SCAN optical spectrum in VASP, 4 runs (122 to 125 atoms): 214 to 327 s each on 16 vCPUs (AMD EPYC, Intel Xeon).", "r²SCAN+rVV10 force constants in VASP (122 atoms): 728 s on 16 vCPUs (AMD EPYC).", "r²SCAN+rVV10 elastic constants in VASP, 4 runs (122 to 125 atoms): 736 to 1,736 s each on 16 vCPUs (AMD EPYC, Intel Xeon).", "r²SCAN response to a field in VASP, with no result: 72 s on 16 vCPUs (AMD EPYC)."]}